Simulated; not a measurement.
{"formula": "Gd3Al5O12", "space_group": "Ia-3d", "property": "vacancy", "of": {"defect": "Gd vacancy", "charge": 0}, "method": {"name": "r²SCAN supercell, relaxed in a fixed cell", "program": "dft", "known_error": "In 25 pure metals the vacancy's energy was 0.3 eV from the measured one on average and up to 1.1 eV off, and five vacancies other than O's in compounds with a gap were 0.2 to 1.1 eV too low; no alloy or metallic compound was checked, and of magnetic compounds only two oxides, whose O vacancies were 0.3 and 0.9 eV too high."}, "notes": ["It is in an antiferromagnetic supercell of 80 atoms that repeats every 10.5 Å.", "In the compound the chemical potential of Gd is at most its element's, and wherever it is lower, the vacancy costs less by as much.", "Only the neutral defect was calculated, though in a crystal with a gap a charged one may cost less.", "The remaining notes are on the crystal's structure and ground state.", "The gap in r²SCAN is typically 20 to 30% too narrow, by our tests.", "r²SCAN can choose the wrong magnetic order, or give one to a crystal that really has none."], "caution": "Some of these results are doubtful; see the notes after them.", "values": {"formation_energy_with_its_atom_put_in_its_element_eV": 14.56, "the_same_with_no_atom_moved_eV": 15.35, "element_as": "ferromagnetic hcp Gd (space group P6_3/mmc)", "change_of_net_moment_muB": 4.0}, "structure": {"cell": {"a": 12.107}, "sites": [["Gd", "24c", 0.125, 0, 0.25], ["Al", "16a", 0, 0, 0], ["Al", "24d", 0.375, 0, 0.25], ["O", "96h", 0.0317, 0.049, 0.6483]], "relaxed_in": "r²SCAN", "starting_structure": "a calculated one from the Materials Project"}, "ground_state": {"method": "r²SCAN", "program": "dft", "energy_above_hull_meV_per_atom": 0, "magnetic_order": "antiferromagnetic", "kind_of_order_is_decided_in_this_method": false}, "notes_on_the_results": {"notes": ["A magnetic order or a slight distortion makes its Gd atoms unlike, and this is the cheapest that was calculated.", "Relaxing moves the nearest atoms: 8 O by 0.13 Å outwards on average.", "The crystal's gap in r²SCAN is 4.81 eV, and the vacancy leaves 3.0 empty states in it, about 0.4 eV above the valence band (from 0.1 to 0.6 eV in this cell). Its filled levels lie up to about 0.2 eV above the valence band.", "Many real oxides, nitrides and halides trap a hole on one or two anions beside a cation's vacancy, and a functional without exact exchange tends to spread it. So such a vacancy's empty levels may lie much deeper in the gap, and nothing here shows that it is a shallow acceptor.", "A learned potential (PET-OMat) gave DFT its first guesses, and found no other low minimum by pushing the atoms around this vacancy. Eight further starting structures for DFT had a new bond between two of the vacancy's anions. Those gave no clearly lower form. Also relaxed: another Gd from its first guess, 0.02 eV higher (its largest move is O's 0.18 Å); Gd from a starting structure with bonded anions, 0.77 eV higher (its largest move is O's 0.94 Å, its shortest new contact is O–O at 1.49 Å and its highest filled level lies about 0.4 eV above the valence band); another Gd from a starting structure with bonded anions, 0.77 eV higher (its largest move is O's 0.94 Å, its shortest new contact is O–O at 1.49 Å and its highest filled level lies about 0.4 eV above the valence band); Gd from a starting structure with bonded anions, 0.97 eV higher; another Gd from a starting structure with bonded anions, 1.19 eV higher; another Gd from a starting structure with bonded anions, 1.66 eV higher; Gd from a starting structure with bonded anions, 1.67 eV higher.", "The remaining notes are on the crystal's structure and ground state.", "The magnetic order is undecided, since the lowest states are too close to rank with confidence.", "The gap depends on the order: in r²SCAN and on the same k-points, another state, with a net moment of 7.0 μB per formula unit, has a gap that is 0.13 eV narrower."]}, "run_times": {"this_property": ["The learned potential PET-OMat, relaxations of a supercell with a vacancy (79 atoms, 2 defect positions): 2.2 min on 16 vCPUs (AMD EPYC).", "r²SCAN relaxation in a fixed cell, 14 runs (2×2×2 k-mesh, spin-polarised): from 46 s (79 atoms, 5 steps) to 5.0 min (79 atoms, 8 steps) on 16 vCPUs, summing to 29 min.", "r²SCAN single point, 14 runs (spin-polarised): from 18 s (80 atoms, 2×2×2 k-mesh) to 1.9 min (79 atoms, 3×3×3 k-mesh) on 16 vCPUs (AMD EPYC), summing to 12 min.", "Together these used 11 vCPU-hours.", "Its runs, timed or not, include those on the perfect crystal, but not any shared ones behind its element's energy."]}}